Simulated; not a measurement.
{"formula": "TlSbS2", "space_group": "P-1", "property": "an insulator's gap by self-consistent GW, with excitons in the screening", "method": {"name": "QSGW with the vertex, starting from the crystal as relaxed in r²SCAN+rVV10", "program": "VASP 6.6.1; our DFT code", "as_run": ["QSGW with the vertex, by VASP on top of our DFT code's G₀W₀, on the structure that r²SCAN+rVV10 relaxed in our DFT code, without spin–orbit coupling or phonons. Starting from HSE06, the levels and orbitals are iterated in both G and the screening, first plainly and then with the attraction between electrons and holes in the screening."], "by_quantity": ["band gap, least direct gap: QSGW with the vertex"], "in_general": "Quasiparticle self-consistent GW, with a vertex that adds the attraction between electrons and holes to its screening, and so removes most of plain QSGW's excess. A like method missed measured gaps by 0.3 eV on average over 101 crystals (Großmann and colleagues, 2025). Spin–orbit coupling and phonons, which both narrow gaps, are left out. Our DFT code calculates the first step and VASP the further cycles. Our own scripts extrapolate the first step in plane waves and k-points, add the cycles' change, corrected for their coarse mesh, and interpolate onto denser bands."}, "notes": ["QSGW with the vertex, by VASP on top of our DFT code's G₀W₀, on the structure that r²SCAN+rVV10 relaxed in our DFT code, without spin–orbit coupling or phonons. Starting from HSE06, the levels and orbitals are iterated in both G and the screening, first plainly and then with the attraction between electrons and holes in the screening.", "The attraction between electrons and holes makes the electrons screen more strongly, and that is what narrows the gap.", "Spin–orbit coupling on Sb and Tl can narrow the gap by tenths of an eV or more where their p or d states form a band edge, above all a degenerate one."], "structure": {"cell": {"a": 6.15, "b": 6.319, "c": 11.766, "alpha": 101.36, "beta": 97.53, "gamma": 103.95}, "sites": [["Tl", "2i", 0.0602, 0.3082, 0.1609], ["Tl", "2i", 0.3994, 0.7167, 0.5844], ["Sb", "2i", 0.0943, 0.2168, 0.6552], ["Sb", "2i", 0.4692, 0.7853, 0.0939], ["S", "2i", 0.0877, 0.1822, 0.4057], ["S", "2i", 0.1261, 0.2131, 0.8805], ["S", "2i", 0.4866, 0.8128, 0.8612], ["S", "2i", 0.5, 0.7797, 0.3255]], "relaxed_in": "r²SCAN+rVV10", "starting_structure": "a measured one from the Crystallography Open Database"}, "values": {"band_gap_by_QSGW_with_the_vertex_in_eV": 2.28, "least_direct_gap_by_QSGW_with_the_vertex_in_eV": 2.31}, "notes_on_the_results": {"notes": ["Band gap by QSGW with the vertex: 2.28 eV, indirect, from a point near k = (−0.43, 0.15, 0.15) to a point near k = (−0.47, 0.06, 0.21). At their nearest, the two edges' k-points lie 0.11 Å⁻¹ apart. The least direct gap is 2.31 eV, at a point near k = (−0.44, 0.13, 0.18). Here k is in the reciprocal axes of the conventional cell.", "Between the two edge states HSE06 gives a gap of 1.87 eV, one step of GW from it gives 2.28, QSGW gives 2.43 and QSGW with the vertex gives 2.28."], "on_the_method": {"caveats": ["The vertex's step is from 4 k-points, with 60 filled bands and 41 empty ones. The numerical error is about ±0.25 eV, its largest part from the wide broadening with which the cycles were run."], "uncertainty_of_the_calculation": {"band gap": "0.25 eV"}}}, "run_times": {"this_calculation": ["Our DFT code, G₀W₀@HSE06 quasiparticle energies with their ground state (16 atoms, 4 k-points, 1,050 bands, 100 eV screening cutoff): 4.1 min on 16 vCPUs (AMD EPYC).", "Our DFT code, G₀W₀@HSE06 quasiparticle energies with their ground state (16 atoms, 18 k-points, 1,050 bands, 100 eV screening cutoff): 13 min on 60 vCPUs (AMD EPYC).", "Our DFT code, G₀W₀@r²SCAN quasiparticle energies with their ground state, 2 runs (16 atoms, 2 k-points): 1.7 min (1,050 bands, 100 eV screening cutoff) and 5.1 min (1,152 bands, 105 eV screening cutoff) on 4 vCPUs (Intel Xeon).", "Our DFT code, G₀W₀@r²SCAN quasiparticle energies with their ground state (16 atoms, 2 k-points, 2,165 bands, 165 eV screening cutoff): 3.0 min on 16 vCPUs (AMD EPYC).", "Our DFT code, G₀W₀@r²SCAN quasiparticle energies with their ground state (16 atoms, 2 k-points, 4,176 bands, 260 eV screening cutoff): 10 min on 60 vCPUs (AMD EPYC).", "Our DFT code, r²SCAN+rVV10 single point with band energies (16 atoms, 24 k-points, bands at 9 k-points): 10 s on 16 vCPUs (AMD EPYC).", "Our DFT code, r²SCAN+rVV10 single point with band energies (16 atoms, 24 k-points, bands at 1 k-point): 19 s on 4 vCPUs (Intel Xeon)."]}}